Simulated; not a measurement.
{"formula": "Co5Rh2", "space_group": "C2/c", "property": "magnetic ground state among collinear orders", "method": {"name": "r²SCAN", "program": "dft", "known_error": "On metals of V to Ni other than oxides and halides in our tests, it told rightly whether a magnet has a net moment or is an antiferromagnet in 82 of 96, made strong magnets' net moments 14% too large on average, and gave moments to 13 of 22 that have no magnetic order. Its competing phases and elements may have used any of our builds. Put on one zero, their energies agreed within 0.13 meV per atom in nine of ten, but about one magnetic run in fifty ended in another state."}, "notes": ["The moments are spins alone, and a site's is that within a sphere whose radius is about 0.4 of its atom's shortest bond.", "A label such as Co1 counts that element's sites, in the structure's order.", "Moments that are too large can reverse the polarisation's sign, as they do in iron.", "r²SCAN puts the magnetic metals Cr, Fe and Co too low in energy beside many of their compounds, so one that has been made can seem unstable, most of all where that element is among its competing phases.", "In our tests r²SCAN made most magnetic metals' net moments too large, a few by over half. A weak moment can be several times too large, and even a large one may not be real."], "caution": "Some of these results are doubtful; see the notes after them.", "values": {"magnetic_order": "ferromagnetic", "kind_of_order_is_decided_in_this_method": true, "net_moment_μB_per_formula_unit": 11.21, "magnetisation_T": 1.58, "site_moments_μB": {"Co1": 2.07, "Co2": 2.05, "Co3": 2.03, "Rh": 0.88}, "spin_polarisation_at_fermi_level_percent": -69, "list_of_orders": [{"order": "parallel spins", "energy_meV_per_magnetic_atom": 0}, {"order": "spins opposed in none of the Co2–Co2 pairs at 2.38 Å, none of the Co3–Rh pairs at 2.50 Å, none of the Co2–Co3 pairs at 2.50 Å and all of the Co1–Co3 pairs at 2.52 Å (0.6 μB on Rh)", "energy_meV_per_magnetic_atom": 120}, {"order": "spins opposed in half of the Co2–Co2 pairs at 2.38 Å, half of the Co3–Rh pairs at 2.50 Å, 1/6 of the Co2–Co3 pairs at 2.50 Å and half of the Co1–Co3 pairs at 2.52 Å (0.2 to 0.5 μB on Rh)", "energy_meV_per_magnetic_atom": 181}, {"order": "spins opposed in all of the Co2–Co2 pairs at 2.38 Å, all of the Co3–Rh pairs at 2.50 Å, 1/3 of the Co2–Co3 pairs at 2.50 Å and none of the Co1–Co3 pairs at 2.52 Å (0.6 μB on Rh)", "energy_meV_per_magnetic_atom": 212}]}, "structure": {"cell": {"a": 11.326, "b": 4.406, "c": 6.643, "beta": 94.48}, "sites": [["Co", "4e", 0, 0.1681, 0.25], ["Co", "8f", 0.1506, 0.1667, 0.9635], ["Co", "8f", 0.2132, 0.3238, 0.3171], ["Rh", "8f", 0.0749, 0.3232, 0.6055]], "relaxed_in": "r²SCAN", "starting_structure": "a calculated one from the Alexandria database"}, "ground_state": {"method": "r²SCAN", "program": "dft", "energy_above_hull_meV_per_atom": 35}, "notes_on_the_results": {"notes": ["By their coarse meshes of k-points, the list's energies can be several meV off.", "The polarisation is averaged over about 0.1 eV, and is negative since it favours the minority spin.", "This is the lowest state found from 32 collinear starts. The list's distances and energies, per Co, are from rougher runs with fewer k-points, on the structure relaxed from parallel spins. With the two compared states relaxed and with the full k-points, the best other state lies 111 meV per Co higher. The list leaves out further states, from +239 up.", "The ground state leaves out spin–orbit coupling, which is strong on Rh, and can change or remove the moments, and with them the order and any gap."]}}